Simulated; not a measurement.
{"formula": "Ba2Rh12Si7", "space_group": "P-6", "property": "optical response and colour of a metal", "method": {"name": "r²SCAN", "program": "dft", "known_error": "In our tests on 21 metals, its reflectance near 633 nm missed the measured one by 4 percentage points in the median, but by 19 to 28 in copper, TiN and AuAl₂, and in an earlier test by 38 in VN."}, "notes": ["The spectrum is that of independent particles, without local fields or spin–orbit coupling. The free electrons' damping isn't calculated, but taken as 0.1 eV. The transitions between bands are smeared by 0.1 eV, and their lifetimes, which would smooth peaks and dips, are left out.", "A reflectance is a flat surface's at normal incidence, and the colour is that of its mirror reflection in daylight. They and ε are means over polarisations. The film is free-standing and has that mean ε, and the sunlight is AM1.5G. The sphere is far smaller than the wavelength, and a value for a range is a mean over photon energy.", "The lowest plasmon is taken as the first energy at which ε₁ rises through zero with an ε₂ under 2, or under 5 if that zero is sharp. The strongest peak of energy loss can lie far higher. Over 8 eV ε₁ often grazes zero, so the plasmon can be many eV wide, and another zero could have counted. Its energy hasn't been tested against measurement."], "values": {"unscreened_plasma_energy_of_free_electrons_eV": 2.03, "least_unscreened_plasma_energy_over_polarisations_eV": 1.63, "polarisation_of_plasmon_and_onset": "along c", "lowest_plasmon_eV": 18.38, "interband_onset_eV": null, "reflectance_percent": {"450 nm": 51, "550 nm": 54, "633 nm": 56, "650 nm": 56}, "permittivity_at_633_nm": {"ε1": -0.69, "ε2": 23}, "interband_ε2": {"0.5 eV": 71, "0.75 eV": 44, "1 eV": 40, "1.25 eV": 37, "1.5 eV": 29, "2 eV": 22, "3 eV": 12, "5 eV": 6.2}, "plasmonic_quality_−ε1/ε2_at_633_nm": 0.03, "colour_CIELAB": {"L*": 79, "a*": 1, "b*": 3, "C*": 3}, "sunlight_absorbed_by_an_opaque_piece_percent": 42, "daylight_through_a_10_nm_film_percent": 23, "width_of_hyperbolic_range_eV": 0.0, "absorption_of_a_small_sphere_in_water_um2_per_um3": {"400 to 700 nm": 16, "700 to 1350 nm": 4.7}, "mean_interband_ε2_from_800_to_2500_nm": 41}, "structure": {"cell": {"a": 9.86, "c": 3.878}, "sites": [["Ba", "1a", 0, 0, 0], ["Ba", "1d", "1/3", "2/3", 0.5], ["Rh", "3j", 0.1055, 0.3984, 0], ["Rh", "3j", 0.3968, 0.2079, 0], ["Rh", "3k", 0.05, 0.7687, 0.5], ["Rh", "3k", 0.5468, 0.1085, 0.5], ["Si", "1e", "2/3", "1/3", 0], ["Si", "3j", 0.0539, 0.6222, 0], ["Si", "3k", 0.2824, 0.0379, 0.5]], "relaxed_in": "r²SCAN", "starting_structure": "a calculated one from the Alexandria database"}, "ground_state": {"method": "r²SCAN", "program": "dft", "energy_above_hull_meV_per_atom": 38, "magnetic_order": "none"}, "notes_on_the_results": {"notes": ["The free electrons' plasma energy is 2.03 eV (1.6 across c and 2.7 along c). The plasmon is given for light polarised along c, where the crystal conducts best. That polarisation's ε₁ first rises through zero at 0.78 eV, but with an ε₂ of 39 that is too damped to count as a plasmon. The lowest zero that is sharp, or has little loss, is the plasmon at 18.38 eV.", "For light polarised along c, the ε₂ of the transitions between bands is already over 1 at 0.3 eV, the lowest energy that is looked at, so no onset is given. A clear window, in which it stays under 1 just above the plasmon, is looked for only where the plasmon lies under 5 eV.", "At 633 nm, by axis, ε is −1.4 + 23i across c and 0.67 + 22i along c. Depending on the polarisation, it reflects 57% across c and 54% along c, a contrast of 3 points.", "The absorption of a small sphere of it in water has no strong, clear peak between 0.5 and 5 eV, but rises to 56 μm² per μm³ by 5 eV. The sphere's plasmon needs ε₁ near −3.5 and a small ε₂.", "From 5.26 eV to 6.21 eV, ε₁ is negative for one polarisation and positive for another, and that is the widest of several such stretches. But to count as hyperbolic it has to be larger in size than ε₂ in both, and no such range is 0.05 eV wide. Within that stretch it comes nearest at 5.84 eV, where ε is 1.4 + 6.1i across c and −0.45 + 6.0i along c."]}, "run_times": {"this_property": ["r²SCAN single point with independent-particle optics (21 atoms, 275 k-points, 297 bands, k·p interpolation between the k-points): 67 s on 16 vCPUs (AMD EPYC)."]}}